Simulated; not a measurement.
{"formula": "PbIn2I2Cl2", "space_group": "C2/m", "property": "relaxed structure and formation energy", "method": {"name": "r²SCAN+rVV10", "program": "dft", "known_error": "On layered crystals in our tests, it missed measured formation enthalpies by 0.08 eV per atom and volumes by 1.9% on average. Its competing phases and elements may have used any of our builds. Put on one zero, their energies agreed within 0.13 meV per atom in nine of ten, but about one magnetic run in fifty ended in another state."}, "notes": ["A learned potential took the relaxation's first steps, and DFT finished it. No distortion of lower symmetry was looked for, except any that an order of spins or orbitals brings, so the crystal may be unstable against one.", "The values with spin–orbit coupling rest on a further run, with no atom moved. All the others leave it out. In our tests on four compounds of Pb, formation energies lay 0.12 eV per atom below measured enthalpies on average without the coupling, and 0.03 below with it.", "The hull is built from a list of measured and predicted phases of these elements, in the same method. Most of those were relaxed by a learned potential and then loosely by DFT, which in a few left the potential's cell as it was.", "Without spin–orbit coupling, which lowers free atoms of Tl, Pb, Bi and Po, the cohesive energy is too high.", "The formation energy is relative to fcc Pb, fcc In, solid I₂ and Cl₂ molecules.", "Our list of phases has no other structure of this formula, so none was compared.", "Without spin–orbit coupling, the gap in r²SCAN+rVV10 of a compound of Pb, Bi or Po can be far wider than the real one, as it is in PbTe and Bi₂Te₃.", "With spin–orbit coupling a gap in r²SCAN+rVV10 is usually too narrow, so it needn't be nearer the real one than the gap without."], "values": {"formation_energy_eV_per_atom": -0.854, "energy_above_hull_meV_per_atom": 72, "cohesive_energy_eV_per_atom": 2.84, "band_gap_eV": 1.56, "gap_is_direct": false, "least_direct_gap_eV": 1.66, "density_g_per_cm3": 5.2, "volume_Å3_per_atom": 34.75, "magnetic_order": "none", "formation_energy_with_spin_orbit_eV_per_atom": -0.806, "band_gap_with_spin_orbit_eV": 1.37, "least_direct_gap_with_spin_orbit_eV": 1.42, "dimensions_of_bonding": 2, "is_polar": false, "nearest_neighbours_Å": {"Pb–Cl": 2.9, "Pb–I": 3.2, "In–I": 3.27}, "neighbours": {"Pb": "4 Cl at 2.90 Å and 2 I at 3.20 Å [PbCl₄I₂ octahedron, angles 83 to 97°]", "In": "3 I (2 at 3.27 and 1 at 3.42 Å) [InI₃ trigonal pyramid]", "I": "1 Pb at 3.20 Å and 3 In (2 at 3.27 and 1 at 3.42 Å)", "Cl": "2 Pb at 2.90 Å (97° apart)"}, "shortest_distances_of_other_pairs_Å": {"In–Cl": 3.42, "In–In": 3.77}, "lowest_mixture_of_other_formulas": [{"formula": "InI", "space_group": "Cmcm", "share_of_atoms": 0.571, "formation_energy_eV_per_atom": -0.522, "structure_is_from": "the Materials Project"}, {"formula": "PbCl2", "space_group": "Pnma", "share_of_atoms": 0.429, "formation_energy_eV_per_atom": -1.464, "structure_is_from": "the Materials Project"}], "energy_above_that_mixture_meV_per_atom": 72}, "structure": {"cell": {"a": 15.828, "b": 4.358, "c": 7.55, "beta": 110.89}, "sites": [["Pb", "2a", 0, 0, 0], ["In", "4i", 0.1271, 0, 0.5761], ["I", "4i", 0.2139, 0, 0.2216], ["Cl", "4i", 0.4884, 0, 0.2442]], "relaxed_in": "r²SCAN+rVV10", "before_relaxation": {"source": "a calculated one from the Alexandria database", "space_group": "C2/m", "cell": {"a": 16.029, "b": 4.373, "c": 8.042, "beta": 111.28}, "sites": [["Pb", "2a", 0, 0, 0], ["In", "4i", 0.1269, 0, 0.5638], ["I", "4i", 0.2134, 0, 0.2349], ["Cl", "4i", 0.4849, 0, 0.2324]]}}, "notes_on_the_results": {"notes": ["Through its 2 I and 4 Cl, Pb shares edges with 2 Pb, and corners with 6 In. Through its 3 I, In shares edges with 2 In, and corners with 3 Pb and 2 In (In–I–In 84°).", "The strongest bonds, judged by their lengths, form layers, and the shortest contact between those is In–Cl at 3.42 Å.", "No moments survive from a start with parallel spins.", "The band gap is indirect, from a point near k = (0.18, 0.05, 0.33) to a point near k = (0.06, 0, −0.09). At their nearest, the two edges' k-points lie 0.28 Å⁻¹ apart. The least direct gap lies at a point near k = (0.25, 0, 0.22). Here k is in the reciprocal axes of the conventional cell."]}, "run_times": {"relaxation_and_ground_state": ["The learned potential PET-MAD, first guess at the structure, which DFT may not use (7 atoms): 9 s on 4 vCPUs (AMD EPYC).", "r²SCAN+rVV10 single point, 2 runs (7 atoms): 6 s (24 k-points) and 13 s (36 k-points, spin-polarised) on 4 vCPUs (Intel Xeon).", "r²SCAN+rVV10 relaxation (7 atoms, 36 k-points, 9 steps): 27 s on 4 vCPUs (Intel Xeon).", "r²SCAN+rVV10 relaxation (7 atoms, 160 k-points, 7 steps): 31 s on 16 vCPUs (Intel Xeon).", "r²SCAN+rVV10 single point with band energies (7 atoms, 48 k-points, bands at 91 k-points): 8 s on 16 vCPUs (Intel Xeon).", "r²SCAN+rVV10 single point with band energies, 4 runs (7 atoms, 48 k-points): from 6 s (bands at 11 k-points) to 20 s (bands at 18 k-points) on 4 vCPUs, summing to 53 s.", "r²SCAN+rVV10+SOC single point with band energies, 2 runs (7 atoms, 24 k-points): 8 s (bands at 12 k-points) and 23 s (with a search for the band edges over many further k-points) on 16 vCPUs (Intel Xeon).", "Together these used 26 vCPU-minutes."]}}